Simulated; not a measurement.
{"formula": "CsNa2Tl3Cl6", "space_group": "C2/m", "property": "band gap", "method": {"name": "HSE06, without phonons or spin–orbit coupling, but for the values that name the coupling", "program": "dft", "known_error": "In our tests on ten halides of Tl or Pb, HSE06 without spin–orbit coupling missed the measured gap by 0.3 eV on average, either way."}, "notes": ["HSE06's band edges were sought on its k-mesh, at points where the ground state's bands lie at or near their edges, and where its own levels pointed to a narrower gap. So a place that symmetry doesn't fix is usually taken from those bands, and is only rough.", "The change that spin–orbit coupling makes to the gap is from HSE06 made self-consistent with it.", "In our tests on five halides of Tl or Pb, HSE06's gap with the coupling was 0.4 to 1.0 eV narrower than the measured one.", "Coordinates of k are in the reciprocal axes of the conventional cell."], "values": {"band_gap_eV": 4.15, "gap_type": "indirect, but nearly direct", "valence_top_at": "zone-boundary point k = (0.5, 0.5, −0.5)", "conduction_bottom_at": "near k = (0.84, 0.46, 0.16)", "least_direct_gap_eV": 4.18, "least_direct_gap_at": "zone-boundary point k = (0.5, 0.5, −0.5)", "band_gap_with_spin_orbit_eV": 3.96, "gap_type_with_spin_orbit": "indirect", "least_direct_gap_with_spin_orbit_eV": 3.99}, "structure": {"cell": {"a": 19.114, "b": 4.343, "c": 8.824, "beta": 101.6}, "sites": [["Cs", "2a", 0, 0, 0], ["Na", "4i", 0.322, 0, 0.6527], ["Tl", "2c", 0, 0, 0.5], ["Tl", "4i", 0.3381, 0, 0.1737], ["Cl", "4i", 0.1761, 0, 0.5761], ["Cl", "4i", 0.1839, 0, 0.1226], ["Cl", "4i", 0.4655, 0, 0.7174]], "relaxed_in": "r²SCAN+rVV10", "starting_structure": "a calculated one from the Alexandria database"}, "ground_state": {"method": "r²SCAN+rVV10", "program": "dft", "energy_above_hull_meV_per_atom": 61, "band_gap_eV": 3.53, "band_gap_with_spin_orbit_eV": 3.32, "magnetic_order": "none"}, "notes_on_the_results": {"notes": ["At their nearest, the two edges' k-points lie 0.26 Å⁻¹ apart."]}, "run_times": {"this_property": ["HSE06 single point with band energies, 2 runs (12 atoms): 15 s (15 k-points, bands at 3 k-points) and 23 s (25 k-points, bands at 7 k-points) on 16 vCPUs (Intel Xeon).", "HSE06+SOC single point with band energies (12 atoms, 15 k-points, bands at 3 k-points): 2.0 min on 16 vCPUs (Intel Xeon).", "Together these used 42 vCPU-minutes."]}}